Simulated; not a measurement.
{"formula": "Co2Ta2O7", "space_group": "C2/m", "property": "band gap and magnetic moments under pressure", "method": {"name": "r²SCAN+U (U = 2.3 eV on Co), from cells of slightly less and more volume with the shape and atoms relaxed, at 0 K", "program": "dft", "known_error": "In our tests of r²SCAN on nine mostly stiff crystals without moments, the gap's dE/d ln V was on average 1.0 eV from the measured one and its dE/dP 7 meV per GPa, though a soft crystal's error per GPa can be many times that, and those tests say nothing of a magnet's slopes."}, "notes": ["The slopes leave out spin–orbit coupling, which can change them.", "The remaining notes are on the crystal's structure and ground state.", "In our tests on oxides, the gap in r²SCAN with a U missed measured ones by 0.5 eV on average, and was about as often too wide as too narrow.", "r²SCAN+U can choose the wrong magnetic order, or give one to a crystal that really has none."], "caution": "Some of these results are doubtful; see the notes after them.", "structure": {"cell": {"a": 6.596, "b": 8.561, "c": 5.31, "beta": 100.41}, "sites": [["Co", "4g", 0, 0.3097, 0], ["Ta", "4i", 0.2579, 0, 0.3972], ["O", "2c", 0, 0, 0.5], ["O", "4i", 0.4403, 0, 0.7265], ["O", "8j", 0.2265, 0.1825, 0.2106]], "relaxed_in": "r²SCAN+U (U = 2.3 eV on Co)", "starting_structure": "a guess, made by putting other elements into a known structure and scaling its cell"}, "values": {"gap_slope_with_pressure_meV_per_GPa": -32.1, "gap_slope_with_log_volume_eV": 2.89, "least_direct_gap_slope_with_log_volume_eV": 2.89, "log_moment_slope_with_log_volume": 0.03, "hydrostatic_bulk_modulus_GPa": 90.1}, "ground_state": {"method": "r²SCAN+U", "program": "dft", "energy_above_hull_meV_per_atom": 107, "band_gap_eV": 3.3, "band_gap_with_spin_orbit_eV": 3.28, "magnetic_order": "antiferromagnetic"}, "notes_on_the_results": {"notes": ["With 2% less and more volume (steps of 0.02 in ln V), and the shape and atoms relaxed, in the same magnetic order, the pressure changes by +1.77 and −1.84 GPa, which is a bulk modulus of 90.1 GPa. Each 1% of volume changes a by −0.05%, b by 0.85% and c by 0.26%, and the angles too.", "The r²SCAN+U gap changes by −59 meV when squeezed and by +57 meV when stretched, so dE/d ln V is 2.89 eV and dE/dP is −32.1 meV per GPa.", "The gap stays direct, so the least direct gap has nearly the same slope.", "The integral of the spin density's size, which is 0.53 μB per atom, changes by −0.07% when squeezed and by +0.07% when stretched, so d ln m/d ln V is 0.03.", "A small strain leads to a lower energy, so the structure may be unstable, and these results are for it with its symmetry kept."]}, "run_times": {"this_property": ["r²SCAN+U relaxation in a fixed cell, 9 runs (22 atoms, 126 k-points, spin-polarised): from 35 s (4 steps) to 48 s (6 steps) on 16 vCPUs (AMD EPYC), summing to 6.3 min.", "r²SCAN+U single point with band energies, 3 runs (22 atoms, 126 k-points, spin-polarised): from 21 s to 25 s (both of those: bands at 48 k-points) on 16 vCPUs (AMD EPYC), summing to 71 s.", "Together these used 2.0 vCPU-hours."]}}